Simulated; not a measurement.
{"series": "Hf adatoms on metals' fcc (110) faces", "what_changes": "the substrate's metal", "about": "These values are gathered from the members' own records, and the series may have further members that aren't given here. A pair of members is compared in the methods that have both. The methods disagree on it if two put it in opposite orders, each by more than any stated margin, and it's otherwise too close to tell if one is within that margin. Signs are counted likewise. A percentage is null where the mean size is within the margin. Agreement between methods doesn't show that they're right.", "quantities": [{"quantity": "adsorption energy, in eV", "methods_and_checks": ["Plane-wave PAW in the DFT code. Sites and paths were searched on a learned potential that was corrected to each member's first method, and were converged in every semilocal one, while any hybrid's values are single points. An adsorption energy is from the clean slab and the free atom, and is negative where the atom binds. Against 26 measured adsorption energies of metal atoms, nearly all on metals, r²SCAN+rVV10's median error is 26% (0.53 eV; always guessing the measured median gives 15%), and it binds too strongly in 21. That misses our mark of 10%."], "members": [{"member": "Al(110)", "note": "Its own record lists a doubt, and the adatom is only metastable on the surface. A rearranged structure has an adsorption energy of -6.99 eV in r²SCAN+rVV10.", "r²SCAN+rVV10": -5.501, "PBEsol": -5.876, "RPBE": -4.921}, {"member": "Cu(110)", "note": "Its own record lists a doubt, and the adatom is only metastable on the surface. A rearranged structure has an adsorption energy of -6.15 eV in r²SCAN+rVV10.", "r²SCAN+rVV10": -5.485, "PBEsol": -5.951, "RPBE": -4.665}, {"member": "Rh(110)", "note": "Its own record lists a doubt, and the adatom is only metastable on the surface. A rearranged structure has an adsorption energy of -9.28 eV in PBEsol.", "PBEsol": -8.849, "r²SCAN+rVV10": -8.383, "RPBE": -7.438}, {"member": "Ir(110)", "note": "Its own record lists a doubt.", "PBEsol": -9.281, "r²SCAN+rVV10": -9.03, "RPBE": -7.888}], "agreement": {"margin": 0.02, "all methods": {"on_each_member's_sign": {"agree": 4, "disagree": 0}, "on_each_pair's_order": {"agree": 5, "disagree": 1}}, "PBEsol against r²SCAN+rVV10": {"on_each_member's_sign": {"agree": 4, "disagree": 0}, "on_each_pair's_order": {"agree": 5, "disagree": 0, "too_close_to_tell": 1}, "mean_difference": -0.39, "mean_absolute_difference_as_percent_of_the_mean_size": 5.5, "mean_absolute_difference_in_changes_between_members_as_percent_of_their_mean_size": 5.4}, "RPBE against r²SCAN+rVV10": {"on_each_member's_sign": {"agree": 4, "disagree": 0}, "on_each_pair's_order": {"agree": 5, "disagree": 0, "too_close_to_tell": 1}, "mean_difference": 0.872, "mean_absolute_difference_as_percent_of_the_mean_size": 12.3, "mean_absolute_difference_in_changes_between_members_as_percent_of_their_mean_size": 13.4}}}, {"quantity": "barrier for hopping, in the easiest direction, in eV", "methods_and_checks": ["Plane-wave PAW in the DFT code. Sites and paths were searched on a learned potential that was corrected to each member's first method, and were converged in every semilocal one, while any hybrid's values are single points. A barrier for hopping is the highest saddle on the lowest route that was found from the adatom's lowest site to a copy of it, less that site's energy. On flat faces, mostly of metals, r²SCAN+rVV10's barriers have a median error of 26% against 87 measurements, which misses our mark of 20%."], "members": [{"member": "Cu(110)", "note": "Its own record lists a doubt, and the adatom is only metastable on the surface. A rearranged structure has an adsorption energy of -6.15 eV in r²SCAN+rVV10.", "r²SCAN+rVV10": 0.201, "PBEsol": 0.19, "RPBE": 0.251}, {"member": "Rh(110)", "note": "Its own record lists a doubt, and the adatom is only metastable on the surface. A rearranged structure has an adsorption energy of -9.28 eV in PBEsol.", "PBEsol": 0.301, "r²SCAN+rVV10": 0.245, "RPBE": 0.265}, {"member": "Ir(110)", "note": "Its own record lists a doubt.", "PBEsol": 0.636, "r²SCAN+rVV10": 0.65, "RPBE": 0.595}], "agreement": {"margin": 0.02, "all methods": {"on_each_member's_sign": {"agree": 3, "disagree": 0}, "on_each_pair's_order": {"agree": 2, "disagree": 0, "too_close_to_tell": 1}}, "PBEsol against r²SCAN+rVV10": {"on_each_member's_sign": {"agree": 3, "disagree": 0}, "on_each_pair's_order": {"agree": 3, "disagree": 0}, "mean_difference": 0.0103, "mean_absolute_difference_as_percent_of_the_mean_size": 7.4, "mean_absolute_difference_in_changes_between_members_as_percent_of_their_mean_size": 15.6}, "RPBE against r²SCAN+rVV10": {"on_each_member's_sign": {"agree": 3, "disagree": 0}, "on_each_pair's_order": {"agree": 2, "disagree": 0, "too_close_to_tell": 1}, "mean_difference": 0.005, "mean_absolute_difference_as_percent_of_the_mean_size": 11.4, "mean_absolute_difference_in_changes_between_members_as_percent_of_their_mean_size": 23.4}}}, {"quantity": "barrier for hopping, in any other direction, in eV", "methods_and_checks": ["Plane-wave PAW in the DFT code. Sites and paths were searched on a learned potential that was corrected to each member's first method, and were converged in every semilocal one, while any hybrid's values are single points. A barrier for hopping is the highest saddle on the lowest route that was found from the adatom's lowest site to a copy of it, less that site's energy. On flat faces, mostly of metals, r²SCAN+rVV10's barriers have a median error of 26% against 87 measurements, which misses our mark of 20%."], "members": [{"member": "Cu(110)", "note": "Its own record lists a doubt, and the adatom is only metastable on the surface. A rearranged structure has an adsorption energy of -6.15 eV in r²SCAN+rVV10.", "r²SCAN+rVV10": 2.238, "PBEsol": 2.174, "RPBE": 2.009}, {"member": "Rh(110)", "note": "Its own record lists a doubt, and the adatom is only metastable on the surface. A rearranged structure has an adsorption energy of -9.28 eV in PBEsol.", "PBEsol": 1.818, "r²SCAN+rVV10": 1.796, "RPBE": 1.616}, {"member": "Ir(110)", "note": "Its own record lists a doubt.", "PBEsol": 1.926, "r²SCAN+rVV10": 1.972, "RPBE": 1.715}], "agreement": {"margin": 0.02, "all methods": {"on_each_member's_sign": {"agree": 3, "disagree": 0}, "on_each_pair's_order": {"agree": 3, "disagree": 0}}, "PBEsol against r²SCAN+rVV10": {"on_each_member's_sign": {"agree": 3, "disagree": 0}, "on_each_pair's_order": {"agree": 3, "disagree": 0}, "mean_difference": -0.0293, "mean_absolute_difference_as_percent_of_the_mean_size": 2.2, "mean_absolute_difference_in_changes_between_members_as_percent_of_their_mean_size": 19.5}, "RPBE against r²SCAN+rVV10": {"on_each_member's_sign": {"agree": 3, "disagree": 0}, "on_each_pair's_order": {"agree": 3, "disagree": 0}, "mean_difference": -0.222, "mean_absolute_difference_as_percent_of_the_mean_size": 11.1, "mean_absolute_difference_in_changes_between_members_as_percent_of_their_mean_size": 17.4}}}, {"quantity": "barrier for exchange with a surface atom, in eV", "methods_and_checks": ["Plane-wave PAW in the DFT code. Sites and paths were searched on a learned potential that was corrected to each member's first method, and were converged in every semilocal one, while any hybrid's values are single points. In an exchange the adatom takes a surface atom's place, and that atom becomes the adatom. On flat faces, mostly of metals, r²SCAN+rVV10's barriers have a median error of 26% against 87 measurements, which misses our mark of 20%."], "members": [{"member": "Cu(110)", "note": "Its own record lists a doubt, and the adatom is only metastable on the surface. A rearranged structure has an adsorption energy of -6.15 eV in r²SCAN+rVV10.", "r²SCAN+rVV10": 0.039, "PBEsol": 0.036, "RPBE": 0.024}, {"member": "Rh(110)", "note": "Its own record lists a doubt, and the adatom is only metastable on the surface. A rearranged structure has an adsorption energy of -9.28 eV in PBEsol.", "PBEsol": 0.48, "r²SCAN+rVV10": 0.343, "RPBE": 0.379}, {"member": "Ir(110)", "note": "Its own record lists a doubt.", "PBEsol": 0.961, "r²SCAN+rVV10": 0.916, "RPBE": 0.853}], "agreement": {"margin": 0.02, "all methods": {"on_each_member's_sign": {"agree": 3, "disagree": 0}, "on_each_pair's_order": {"agree": 3, "disagree": 0}}, "PBEsol against r²SCAN+rVV10": {"on_each_member's_sign": {"agree": 3, "disagree": 0}, "on_each_pair's_order": {"agree": 3, "disagree": 0}, "mean_difference": 0.0597, "mean_absolute_difference_as_percent_of_the_mean_size": 14.3, "mean_absolute_difference_in_changes_between_members_as_percent_of_their_mean_size": 16.0}, "RPBE against r²SCAN+rVV10": {"on_each_member's_sign": {"agree": 3, "disagree": 0}, "on_each_pair's_order": {"agree": 3, "disagree": 0}, "mean_difference": -0.014, "mean_absolute_difference_as_percent_of_the_mean_size": 8.8, "mean_absolute_difference_in_changes_between_members_as_percent_of_their_mean_size": 11.3}}}]}